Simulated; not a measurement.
{"formula": "Sc2Ir3In", "space_group": "P-3m1", "property": "Mössbauer parameters", "of": {"nucleus": "193Ir"}, "method": {"name": "r²SCAN", "program": "dft", "known_error": "These runs use's own PAW data, which differ from the ground state's."}, "notes": ["Spin–orbit coupling is left out, which can move the gradients at and beside Ir and In. In our tests it moved some heavy elements' by next to nothing, and Bi's in Bi₂Se₃ by over half."], "caution": "Some of these results are doubtful; see the notes after them.", "values": {"sites": {"Ir1": {"isomer_shift_mm_per_s": -0.07, "quadrupole_splitting_mm_per_s": 0.63, "Vzz_1e21_V_per_m2": 4.1, "asymmetry": 0, "Vzz_axis": "along c (towards a neighbouring Sc)"}, "Ir2": {"isomer_shift_mm_per_s": -0.58, "quadrupole_splitting_mm_per_s": 0.24, "Vzz_1e21_V_per_m2": 1.55, "asymmetry": 0, "Vzz_axis": "along c (along its bonds to In and Sc)"}, "Ir3": {"isomer_shift_mm_per_s": 0.52, "quadrupole_splitting_mm_per_s": -0.52, "Vzz_1e21_V_per_m2": -3.39, "asymmetry": 0, "Vzz_axis": "along c (along its bonds to In and Sc)"}}, "mean_isomer_shift_mm_per_s": -0.04}, "structure": {"cell": {"a": 4.537, "c": 11.13}, "sites": [["Sc", "1a", 0, 0, 0], ["Sc", "1b", 0, 0, 0.5], ["Sc", "2d", "1/3", "2/3", 0.1702], ["Ir", "2c", 0, 0, 0.2464], ["Ir", "2d", "1/3", "2/3", 0.4177], ["Ir", "2d", "1/3", "2/3", 0.9197], ["In", "2d", "1/3", "2/3", 0.6671]], "relaxed_in": "r²SCAN", "starting_structure": "a guess, made by putting other elements into another crystal's structure, and relaxing or resizing it with learned potentials"}, "ground_state": {"method": "r²SCAN", "program": "dft", "energy_above_hull_meV_per_atom": 1, "magnetic_order": "none"}, "notes_on_the_results": {"notes": ["The parameters are for atoms at rest. Velocities are for the γ ray of 73 keV. The splitting has the sign of eQVzz, for the ground level's tabulated quadrupole moment Q of +751 mb (Stone, IAEA, INDC(NDS)-0833, 2021). A site's number counts its element's sites in the structure's order.", "At Ir2, a coarser mesh of k-points changes the quadrupole splitting by 0.02 mm/s.", "By Löwdin's projections in the DFT code, Ir1's d orbitals hold 8.16 electrons, and dxy + dx²−y² − (dxz + dyz)/2 − dz² is +0.01, with z along the axis of Vzz; Ir2's d orbitals hold 8.18 electrons, and dxy + dx²−y² − (dxz + dyz)/2 − dz² is +0.01, with z along the axis of Vzz; Ir3's d orbitals hold 8.10 electrons, and dxy + dx²−y² − (dxz + dyz)/2 − dz² is −0.01, with z along the axis of Vzz. These counts move charge from anions to cations, so they compare only between sites with like neighbours, and to about 0.03 electron. A positive imbalance makes Vzz more positive, but uneven p orbitals, which aren't counted, often outweigh it.", "The isomer shift is against Ir metal, from the density at the nucleus by a straight line that is fitted to the measured shifts of 7 sites. So few sites make the known error itself unsure, and five of them are complex ions, which we calculated in salts of our own choice."]}, "run_times": {"this_property": ["r²SCAN single point with electric field gradients (12 atoms, 1,125 k-points): 84 s on 4 vCPUs (Intel Xeon).", "r²SCAN single point with electric field gradients on a coarser k-mesh as a check (12 atoms, 605 k-points): 46 s on 4 vCPUs (Intel Xeon).", "r²SCAN single point (12 atoms, 605 k-points): 38 s on 4 vCPUs (AMD EPYC).", "Together these used 11 vCPU-minutes."]}}